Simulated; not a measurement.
{"formula": "La2V2N3", "space_group": "C2/m", "property": "relaxed structure and formation energy", "method": {"name": "r²SCAN", "program": "dft", "known_error": "On magnetic metals in our tests, it missed measured formation enthalpies by 0.08 eV per atom and volumes by 2% on average. Its competing phases and elements may have used any of our builds. Put on one zero, their energies agreed within 0.13 meV per atom in nine of ten, but about one magnetic run in fifty ended in another state."}, "notes": ["A learned potential took the relaxation's first steps, and DFT finished it. No distortion of lower symmetry was looked for, except any that an order of spins or orbitals brings, so the crystal may be unstable against one.", "The hull is built from a list of measured and predicted phases of these elements, in the same method. Most of those were relaxed by a learned potential and then loosely by DFT, which in a few left the potential's cell as it was.", "In our tests the cohesive energies of 22 transition metals missed by 0.4 eV per atom on average, and a compound carries its elements' errors in proportion.", "The states at the Fermi level are averaged over about 0.1 eV.", "A label such as N1 counts that element's sites, in the structure's order.", "The formation energy is relative to double hcp La, bcc V and N₂ molecules.", "Our list of phases has no other structure of this formula, so none was compared.", "r²SCAN can give a metal moments that are too large, or that the real one lacks, and can choose the wrong order."], "values": {"formation_energy_eV_per_atom": -1.268, "energy_above_hull_meV_per_atom": 75, "cohesive_energy_eV_per_atom": 5.78, "band_gap_eV": 0.0, "states_at_fermi_level_per_eV_per_atom": 0.49, "unenhanced_sommerfeld_coefficient_mJ_per_K2_per_mol_of_atoms": 1.15, "density_g_per_cm3": 6.81, "volume_Å3_per_atom": 14.7, "magnetic_order": "antiferromagnetic", "kind_of_order_is_decided_in_this_method": true, "net_moment_μB_per_formula_unit": 0.0, "dimensions_of_bonding": 3, "is_polar": false, "nearest_neighbours_Å": {"V–N": 1.99, "La–N": 2.45}, "neighbours": {"La": "5 N (1 at 2.45, 2 at 2.60 and 2 at 2.73 Å), 7 V at 3.19 to 3.60 Å and 5 La (1 at 3.26, 2 at 3.40 and 2 at 3.59 Å)", "V": "4 N (2 at 1.99 and 2 at 2.01 Å), 2 V at 2.70 Å and 7 La at 3.19 to 3.60 Å [2 more V at 3.40 Å]", "N1": "2 V at 1.99 Å (180° apart) and 4 La at 2.60 Å", "N2": "3 V (1 at 1.99 and 2 at 2.01 Å) and 3 La (1 at 2.45 and 2 at 2.73 Å)"}, "lowest_mixture_of_other_formulas": [{"formula": "LaN", "space_group": "I4mm", "share_of_atoms": 0.571, "formation_energy_eV_per_atom": -1.531, "structure_is_from": "our own calculations"}, {"formula": "V2N", "space_group": "P-31m", "share_of_atoms": 0.429, "formation_energy_eV_per_atom": -1.094, "structure_is_from": "the Materials Project"}], "energy_above_that_mixture_meV_per_atom": 75}, "structure": {"cell": {"a": 11.875, "b": 3.402, "c": 5.729, "beta": 117.25}, "sites": [["La", "4i", 0.3972, 0, 0.1898], ["V", "4i", 0.1641, 0, 0.3262], ["N", "2a", 0, 0, 0], ["N", "4i", 0.2574, 0, 0.7162]], "relaxed_in": "r²SCAN", "before_relaxation": {"source": "a calculated one from the Alexandria database", "space_group": "C2/m", "cell": {"a": 11.93, "b": 3.376, "c": 5.743, "beta": 117.58}, "sites": [["La", "4i", 0.3971, 0, 0.1902], ["V", "4i", 0.1639, 0, 0.3271], ["N", "2a", 0, 0, 0], ["N", "4i", 0.2542, 0, 0.7172]]}}, "notes_on_the_results": {"notes": ["Through its 5 N, La shares edges with 5 La and 3 V, and corners with 2 La (La–N–La 180°) and 7 V. Through its 4 N, V shares edges with 3 La and 2 V, and corners with 7 La and 3 V (V–N–V 116 to 180°).", "The LaN in the mixture lies 12 meV per atom below a measured form, which is in space group Fm-3m (COD 1537959)."]}, "run_times": {"relaxation_and_ground_state": ["The learned potential PET-OMat, first guess at the structure, which DFT may not use (7 atoms): 13 s on 4 vCPUs (AMD EPYC).", "r²SCAN single point, 9 runs (7 atoms): from 13 s (96 k-points, spin-polarised) to 65 s (324 k-points, spin-polarised, light settings) on 4 vCPUs (Intel Xeon), summing to 3.7 min.", "r²SCAN single point, 12 runs: from 6 s (14 atoms, 162 k-points, spin-polarised, light settings) to 52 s (14 atoms, 480 k-points, spin-polarised) on 16 vCPUs, summing to 5.5 min.", "r²SCAN relaxation, 5 runs (spin-polarised): from 15 s (7 atoms, 384 k-points, 6 steps) to 69 s (7 atoms, 384 k-points, 7 steps) on 16 vCPUs, summing to 3.9 min.", "r²SCAN single point with band energies (14 atoms, 480 k-points, bands at 324 k-points, spin-polarised): 1.9 min on 16 vCPUs (Intel Xeon).", "Together these used 3.3 vCPU-hours."]}}